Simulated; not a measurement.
{"formula": "Mg2Pt9Bi", "space_group": "P4/mmm", "property": "Bader charges", "method": {"name": "r²SCAN, with Bader's analysis of the density", "program": "our DFT code", "known_error": "In our tests on over 100 crystals, our DFT code's and VASP's mean charges of an element differed by 0.01 e in the median, and by about 0.3 e at most, in perchlorates, where our DFT code's match a calculation with all the electrons."}, "notes": ["Sites are numbered by element in the order of the structure's list, and are given only where an element's atoms differ by 0.05 e or more.", "A Bader charge is not an oxidation state: in a salt it's usually smaller, and in an alloy it also counts how the atoms share the space.", "Our own script averages the atoms' charges, and gives any maximum of the density on a bond between two like atoms of a non-metal or metalloid to those atoms.", "Electrons between the atoms, as in an electride, count as an atom's unless the density has a maximum there.", "The values leave out spin–orbit coupling."], "structure": {"cell": {"a": 3.976, "c": 12.106}, "sites": [["Mg", "2g", 0, 0, 0.3423], ["Pt", "1c", 0.5, 0.5, 0], ["Pt", "2e", 0, 0.5, 0.5], ["Pt", "2h", 0.5, 0.5, 0.3401], ["Pt", "4i", 0, 0.5, 0.1815], ["Bi", "1a", 0, 0, 0]], "relaxed_in": "r²SCAN", "starting_structure": "a calculated one from the Alexandria database"}, "values": {"mean_charges_e": {"Mg": 1.66, "Pt": -0.49, "Bi": 1.05}, "charges_of_unlike_sites_e": {"Pt1": -0.45, "Pt2": -0.56, "Pt3": -0.48, "Pt4": -0.46}, "mean_basin_volumes_Å3": {"Mg": 4.9, "Pt": 18.3, "Bi": 16.4}}, "ground_state": {"method": "r²SCAN", "program": "our DFT code", "energy_above_hull_meV_per_atom": 28, "magnetic_order": "none"}, "run_times": {"this_property": ["Our DFT code, r²SCAN single point with Bader charges (12 atoms, 486 k-points): 43 s on 4 vCPUs (AMD EPYC)."]}}